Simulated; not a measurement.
{"title": "The resistivity that dilute N adds to ScSi", "method": "Plane-wave PAW DFT in our DFT code, at 570 eV with a Fermi–Dirac smearing of 0.1 eV. In a small cell of 64 sites, r²SCAN relaxed each defect from one or more shaken starts with no symmetry, and the lowest end was searched for lower electronic and magnetic states in each functional but LAK, which is run without spin, and only where r²SCAN finds no moment. A moment that gains under 0.01 eV is dropped. That form, and up to two within 0.2 eV of it, were then relaxed with their symmetry held in a large cell of 192 sites at the crystal's own lattice, which chose between them. The resistivity is that of a lone defect in the infinite metal, to all orders in the large cell's self-consistent potential (on 3×3×3 k-points), and is averaged over its equivalent sites and orientations. One at.% is one defect for each 100 of the crystal's atoms. PBEsol, RPBE and LAK take the same structure, scaled to their own volume of the crystal. It's the cold, dilute limit, with no phonons, clusters or Kondo effect, and with no spin–orbit coupling unless that is named.", "our tests": "In our r²SCAN tests on about ten symmetric defects in six good metals, a denser mesh or a smearing of 0.04 eV changed the resistivity by at most 2%, and a cell of half the size by at most 4% (or 5% for one very weak scatterer). On 28 impurities' places, about twice as many fresh starts of the same kinds found nothing lower by more than about 0.01 eV, but other kinds of start often did. The functionals' spread is no bound on the error. Every guest between the sites also had a separate search, which began with it in a host atom's place. That found a lower form for about one in twelve, all in compounds, and their records give that form or tell of it. About half of all the guests between the sites also had a wider search in VASP, which led to a form lower than ours for about 4% of them, so some of the rest probably have one too. Where H, B, C, N, O, F, P, S, Cl or Ar stands for a host atom, it was also searched from farther off that site. That found a lower form or pair at about one site in five, as their records say. Other guests had that search only in a few roomy hosts. About 600 of the searched sites also had a wider search in VASP, which led to a still lower form or pair at about 4% of them, so some of the rest probably have one too.", "lab check": "This method passed its lab check on elemental metals. The main method differed from the measured residual resistivities of 67 solutes and vacancies, in 12 elemental metals, by 30% on average, where our limit for passing is 35%. The 6 vacancies were off by a factor of 1.6 on average (5 too high), and the 12 solutes in cobalt by a factor of 1.6 on average (11 too low). The worst was a magnetic solute, too low by a factor of 4.9 in r²SCAN, but within a quarter in three other functionals. The main method differed from 6 less certain values, among them Ru's only two, by a factor of 2.3 on average. We found no measurement for Rh, Ir or a compound.", "host": {"formula": "ScSi", "structure": "CrB type", "space group": "Cmcm (63)", "a, b and c in r²SCAN, Å": [3.99, 9.893, 3.665]}, "defects": [{"defect": "N between the sites", "the added resistivity in the dilute limit, in µΩ·cm per at.%, as a mean over directions": {"r²SCAN": 32.1, "PBEsol": 30.9, "RPBE": 32.1, "LAK": 31.2}, "the methods' range, as % of their mean": 4, "that resistivity along each axis, in r²SCAN": {"a": 46.1, "b": 41.3, "c": 8.86}, "that resistivity from the small cell, in r²SCAN": {"relaxed": 32.0}, "the relaxed defect, in r²SCAN": {"nearest atoms' distances from it, Å (and those of their sites in the perfect crystal)": ["1 Si at 1.95 (2.04)", "2 Sc at 2.12 (2.10)", "1 Sc at 2.18 (2.28)", "1 Sc at 2.32 (2.55)", "1 Si at 2.41 (2.35)"], "largest move of a host atom, Å": 0.24, "swelling of the crystal at a fixed number of sites, Å³, from the stress": 4.0, "Bader charge, e": -1.9, "host atoms' median Bader charges, e": {"Sc": 1.47, "Si": -1.47}}, "search": {"starts": 7, "of which ended in this form": 3, "next lowest ends, in r²SCAN": [{"eV higher, in the small cell": 0.56, "nearest atoms": {"Si": 1, "Sc": 3}, "shortest distance, Å": 1.78}, {"eV higher, in the small cell": 0.95, "nearest atoms": {"Si": 2, "Sc": 3}, "shortest distance, Å": 1.93}, {"eV higher, in the small cell": 1.52, "nearest atoms": {"Si": 2, "Sc": 2}, "shortest distance, Å": 1.74}]}}, {"defect": "N beside a vacancy on the Sc site", "the added resistivity in the dilute limit, in µΩ·cm per at.%, as a mean over directions": {"r²SCAN": 62.5, "PBEsol": 59.7, "RPBE": 61.9, "LAK": 60.6}, "the methods' range, as % of their mean": 5, "that resistivity along each axis, in r²SCAN": {"a": 99.8, "b": 71.0, "c": 16.7}, "that resistivity from the small cell, in r²SCAN": {"relaxed": 64.8, "with the host's atoms left on their sites": 66.0}, "the relaxed defect, in r²SCAN": {"nearest atoms' distances from it, Å (and those of their sites in the perfect crystal)": ["2 Si at 1.92 (2.15)", "1 Sc at 2.13 (2.05)", "2 Sc at 2.25 (2.47)"], "largest move of a host atom, Å": 0.29, "distance from the site's middle, Å": 2.08, "swelling of the crystal at a fixed number of sites, Å³, from the stress": 0.1, "Bader charge, e": -2.05, "host atoms' median Bader charges, e": {"Sc": 1.47, "Si": -1.47}}, "search": {"starts": 10, "of which ended in this form": 1, "next lowest ends, in r²SCAN": [{"eV higher, in the large cell": 0.03, "nearest atoms": {"Si": 2, "Sc": 3}, "shortest distance, Å": 1.91}, {"eV higher, in the small cell": 0.41, "nearest atoms": {"Si": 2, "Sc": 1}, "shortest distance, Å": 1.79}, {"eV higher, in the small cell": 0.42, "nearest atoms": {"Si": 2, "Sc": 3}, "shortest distance, Å": 1.9}]}, "doubts": ["Some of these results are doubtful; see the notes after them."], "notes_on_the_results": {"doubts": ["In r²SCAN it lies 0.3 eV above two separate defects, N between the sites and a vacancy on the Sc site, so it's probably only metastable against parting into those.", "Another form lies within 0.04 eV, and may be the real one."]}}, {"defect": "N bound to a vacancy on the Si site", "the added resistivity in the dilute limit, in µΩ·cm per at.%, as a mean over directions": {"r²SCAN": 57.1, "PBEsol": 55.4, "RPBE": 56.7, "LAK": 55.6}, "the methods' range, as % of their mean": 3, "that resistivity along each axis, in r²SCAN": {"a": 88.0, "b": 68.4, "c": 15.1}, "that resistivity from the small cell, in r²SCAN": {"relaxed": 57.4, "with the host's atoms left on their sites": 47.3}, "the relaxed defect, in r²SCAN": {"nearest atoms' distances from it, Å (and those of their sites in the perfect crystal)": ["1 Sc at 2.02 (1.89)", "4 Sc at 2.32 (2.73)"], "largest move of a host atom, Å": 0.41, "distance from the site's middle, Å": 0.88, "swelling of the crystal at a fixed number of sites, Å³, from the stress": -3.1, "Bader charge, e": -1.82, "host atoms' median Bader charges, e": {"Sc": 1.47, "Si": -1.47}}, "search": {"starts": 8, "of which ended in this form": 2, "next lowest ends, in r²SCAN": [{"eV higher, in the small cell": 0.32, "nearest atoms": {"Si": 1, "Sc": 3}, "shortest distance, Å": 1.95}]}}], "where it sits": {"about": "Each place's energy over the lowest one's, in eV, with any host atom that it replaces returned to the crystal. Vibrations are left out, and this doesn't say how much dissolves. The energies depend on the host's chemical potentials, and are given at the two outer bounds, where one of its own point defects costs nothing. A compound that forms a second phase first can stop an eV or more short of either. A functional is left out if those defects lack it, or if in it they would form by themselves. A place that is lowest at both bounds is lowest at any composition, and otherwise these don't settle it.", "at the bound that is rich in Sc": {"between the sites": {"r²SCAN": 1.02, "PBEsol": 0.7, "RPBE": 0.92}, "beside a vacancy on the Sc site": {"r²SCAN": 5.51, "PBEsol": 5.31, "RPBE": 5.03}, "bound to a vacancy on the Si site": {"r²SCAN": 0.0, "PBEsol": 0.0, "RPBE": 0.0}}, "at the bound that is rich in Si": {"between the sites": {"r²SCAN": 0.0, "PBEsol": 0.0, "RPBE": 0.0}, "beside a vacancy on the Sc site": {"r²SCAN": 0.91, "PBEsol": 1.2, "RPBE": 0.86}, "bound to a vacancy on the Si site": {"r²SCAN": 2.57, "PBEsol": 2.7, "RPBE": 2.34}}, "halfway between those": {"between the sites": {"r²SCAN": 0.0, "PBEsol": 0.0, "RPBE": 0.0}, "beside a vacancy on the Sc site": {"r²SCAN": 2.7, "PBEsol": 2.9, "RPBE": 2.49}, "bound to a vacancy on the Si site": {"r²SCAN": 0.77, "PBEsol": 1.0, "RPBE": 0.71}}}, "series": ["The resistivity of N between the sites in conductors for wiring", "The resistivity of foreign atoms between the sites of ScSi", "The resistivity of N in place of an atom in conductors for wiring", "The resistivity of foreign atoms on the Sc site of ScSi", "The resistivity of foreign atoms on the Si site of ScSi"], "structures, in r²SCAN": {"crystal": {"primitive vectors, Å": [[0.0, 0.0, -3.6655], [-3.9902, 0.0, 0.0], [-1.9951, 4.9464, 0.0]], "atoms, Å": ["Sc -1.9951 3.5712 -2.7491", "Sc -3.9902 1.3752 -0.9164", "Si -1.9951 0.7974 -2.7491", "Si -3.9902 4.149 -0.9164"], "supercell, in primitive vectors": [[0, -4, 0], [3, 1, 2], [-3, 1, 2]]}, "N between the sites": {"place in the crystal, Å": [-1.995, 2.0, -0.736], "nearest atoms, from there": ["N 0 0 0", "Si 0 -1.186 1.542", "Sc 2.034 -0.574 -0.184", "Sc -2.034 -0.574 -0.184", "Sc 0 1.556 1.534", "Sc 0 1.459 -1.799", "Si 0 -1.309 -2.023", "Si 0 -2.92 -0.202", "Si 2.092 2.26 -0.173", "Si -2.092 2.26 -0.173", "Sc 1.959 -0.63 3.443", "Sc -1.959 -0.63 3.443", "Sc 1.98 -3.349 1.64", "Sc -1.98 -3.349 1.64", "Sc 0 4.323 -0.176", "Sc 1.974 -0.633 -3.817", "Sc -1.974 -0.633 -3.817", "Sc 1.998 -3.374 -2.015", "Sc -1.998 -3.374 -2.015", "Si 0 -2.826 3.501", "Si -4.004 -1.206 1.659", "Si 4.004 -1.206 1.659", "Si 1.993 2.149 3.464", "Si -1.993 2.149 3.464", "Si 2.012 3.784 1.669", "Si -2.012 3.784 1.669"]}, "N beside a vacancy on the Sc site": {"place in the crystal, Å": [-1.995, 3.571, -2.749], "nearest atoms, from there": ["N -2.01 -0.546 0", "Si -1.882 0.561 -1.567", "Si -1.882 0.561 1.567", "Si 1.937 0.599 -1.794", "Si 1.937 0.599 1.794", "Si 0.09 -2.914 0", "Si 2.003 2.177 0", "Si -1.997 2.37 0", "Sc -0.005 2.726 1.823", "Sc -0.005 2.726 -1.823", "Sc -1.967 -2.11 -1.615", "Sc -1.967 -2.11 1.615", "Sc 2 -2.193 -1.824", "Sc 2 -2.193 1.824", "Sc -0.047 0.01 -3.623", "Sc -0.047 0.01 3.623", "Sc 4.009 0.011 0", "Sc -4.078 -0.036 0", "Si -0.013 -2.765 -3.618", "Si -0.013 -2.765 3.618", "Si 2 2.167 3.653", "Si 2 2.167 -3.653", "Si -1.992 2.185 3.662", "Si -1.992 2.185 -3.662", "Si 0.012 -4.41 1.839", "Si 0.012 -4.41 -1.839", "Si 3.99 -2.767 0"]}, "N bound to a vacancy on the Si site": {"place in the crystal, Å": [-1.995, 0.797, -2.749], "nearest atoms, from there": ["N 0 0.882 0", "Sc 1.669 0.606 -1.591", "Sc -1.669 0.606 -1.591", "Sc 1.669 0.606 1.591", "Sc -1.669 0.606 1.591", "Si 0 -1.687 1.856", "Si 0 -1.687 -1.856", "Sc 0 2.902 0", "Sc 1.968 -2.246 0", "Sc -1.968 -2.246 0", "Si 0 -0.043 -3.668", "Si 0 -0.043 3.668", "Si -3.88 0.002 0", "Si 3.88 0.002 0", "Si 1.993 3.385 -1.831", "Si -1.993 3.385 -1.831", "Si 1.993 3.385 1.831", "Si -1.993 3.385 1.831", "Sc 0 2.78 -3.689", "Sc 0 2.78 3.689", "Si -3.949 -1.596 1.824", "Si 3.949 -1.596 1.824", "Si -3.949 -1.596 -1.824", "Si 3.949 -1.596 -1.824"]}}, "run_times": ["r²SCAN relaxation of the perfect crystal in our DFT code (4 atoms): 29 s on 8 vCPUs (AMD EPYC).", "r²SCAN relaxations from several starts, without symmetry, in our DFT code, 3 runs (64 to 65 atoms): 958 to 3,340 s each on 16 vCPUs (AMD EPYC, Intel Xeon).", "r²SCAN search for lower electronic states in our DFT code, 3 runs (64 to 65 atoms): 335 to 964 s each on 16 vCPUs (AMD EPYC 9R45, Intel Xeon, Intel Xeon 6975P-C).", "PBEsol stresses of the perfect crystal, for its volume, in our DFT code (4 atoms): 46 s on 8 vCPUs (AMD EPYC).", "PBEsol search for lower electronic states in our DFT code, 3 runs (64 to 65 atoms): 345 to 440 s each on 16 vCPUs (Intel Xeon, Intel Xeon 6975P-C).", "RPBE stresses of the perfect crystal, for its volume, in our DFT code (4 atoms): 41 s on 8 vCPUs (AMD EPYC).", "RPBE search for lower electronic states in our DFT code, 3 runs (64 to 65 atoms): 131 to 467 s each on 16 vCPUs (AMD EPYC, Intel Xeon, Intel Xeon Platinum 8488C).", "r²SCAN relaxation in our DFT code, 4 runs (192 to 193 atoms): 437 to 1,605 s each on 16 vCPUs (AMD EPYC, Intel Xeon, Intel Xeon 6975P-C).", "r²SCAN residual resistivity in our DFT code, in which at least one calculation stopped for want of memory: 507 s on 16 vCPUs (Intel Xeon 6975P-C).", "r²SCAN residual resistivity in our DFT code (193 atoms): 24 s on one H100.", "PBEsol residual resistivity in our DFT code, 3 runs (192 to 193 atoms): 269 to 749 s each on 16 vCPUs (AMD EPYC, AMD EPYC 9755, Intel Xeon 6975P-C).", "RPBE residual resistivity in our DFT code, in which at least one calculation stopped for want of memory: 542 s on 16 vCPUs (Intel Xeon 6975P-C).", "RPBE residual resistivity in our DFT code (193 atoms): 24 s on one H100.", "LAK stresses of the perfect crystal, for its volume, in our DFT code (4 atoms): 47 s on 8 vCPUs (AMD EPYC).", "LAK residual resistivity in our DFT code, in which at least one calculation stopped for want of memory, 2 runs: 314 to 618 s each on 16 vCPUs (Intel Xeon).", "LAK residual resistivity in our DFT code, 2 runs (192 to 193 atoms): 28 to 30 s each on one H100.", "r²SCAN residual resistivity in our DFT code, 7 runs (64 to 192 atoms): 62 to 756 s each on 16 vCPUs (AMD EPYC, AMD EPYC 9R45, Intel Xeon, Intel Xeon Platinum 8488C).", "r²SCAN single point on the perfect supercell in our DFT code, 2 runs (64 to 192 atoms): 16 to 95 s each on 16 vCPUs (AMD EPYC, Intel Xeon).", "PBEsol single point on the perfect supercell in our DFT code (192 atoms): 55 s on 16 vCPUs (Intel Xeon 6975P-C).", "RPBE single point on the perfect supercell in our DFT code (192 atoms): 65 s on 16 vCPUs (Intel Xeon 6975P-C).", "r²SCAN stresses of the perfect crystal, for its volume, in our DFT code (4 atoms): 31 s on 8 vCPUs (AMD EPYC).", "RPBE residual resistivity in our DFT code, 2 runs (192 atoms): 539 to 633 s each on 16 vCPUs (AMD EPYC 9755, Intel Xeon).", "LAK residual resistivity in our DFT code (192 atoms): 875 s on 16 vCPUs (Intel Xeon)."]}